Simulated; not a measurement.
{"material": "amorphous SiO₂/largely crystalline HfO₂ with an oxide layer of 50% Ca and 50% Pr", "family": "dipole layers between amorphous silica and largely crystalline hafnia", "design": {"dopant": "Pr", "codopant": "Ca", "share": 50}, "added_cations_1e14_per_cm2": {"Ca": 3.63, "Pr": 3.63}, "method": "Learned potentials made this structure. NEP89 quenched the two films, and PET-MAD relaxed them, and then, with every mass set to 25 u, melted the middle of the stack at 5000 K, held it at 3200 K for 4.5 ps, cooled it to 1400 K in 9 ps and then to 100 K, and relaxed it. r²SCAN in our DFT code at 500 eV (PAW, Γ point, dipole correction) then relaxed it for up to 12 steps, towards 0.12 eV/Å. Atoms tagged 0 stayed where the potentials put them, and those tagged 2 moved as one body. The undoped stacks' and crystalline oxides' values were calculated beforehand in our DFT code, with the same PAW files. A threshold shift is the vacuum step of a blank, which is the same stack with a layer of HfO₂, less this stack's. The learned potential is poor for open 4f shells, so it melted La in place of Pr, and only the DFT relaxation tells the two apart. There Pr is trivalent, with its 4f electrons held in the core, so their levels are left out of the gap.", "check_against_measurements": "This method missed its check: for six elements, differences between mean shifts were 0.32 V off, where 0.25 was allowed and predicting no change gives 0.44. That supports a large change's direction, and not its size. The other quantities are unchecked. No measured shift was compared for Ca. No measured shift was compared for Pr.", "limits": "There is no silicon channel, gate metal or fixed charge, and the layer was put at the interface by hand. The potentials have no explicit long-range electrostatics. PET-MAD's energies favour large dipoles more than r²SCAN's do, so it probably exaggerates differences between layers. The slab's free faces can set its gap. The melt's height is fixed by an assumed volume for each oxide, which the added thickness mostly repeats.", "note": "This is one small glass. Its step scatters from glass to glass by 0.6 to 1.2 V, depending on the layer, so only the mean of many is a prediction. A state's shares are as our DFT code divides it among the atoms, and another division would give other shares.", "caution": "Some of these results are doubtful; see the notes after them.", "zero_of_the_shifts": "The blank only adds HfO₂ to HfO₂, which should shift nothing, yet its vacuum step lies 0.26 ± 0.05 V from that of the stack with no layer, for an unknown cause. So the zero of these shifts is unsure by about that much, and those from the blank were mostly more negative than the measured ones.", "threshold_shift_of_all_cells_V": {"mean": -0.807, "standard_error": 0.086, "cells": 125, "mean_from_the_stack_with_no_layer": -0.549}, "r2SCAN": {"vacuum_step_hafnia_less_silica_eV": -1.252, "slab_gap_eV": 4.022, "highest_filled_state_shares": {"O": 0.95, "Si": 0.02, "Hf": 0.01, "Ca": 0.01, "Pr": 0.02}, "lowest_empty_state_shares": {"O": 0.45, "Si": 0.01, "Hf": 0.46, "Ca": 0.01, "Pr": 0.07}, "threshold_shift_V": 0.518, "largest_force_left_eV_per_angstrom": 0.049, "dopants": {"Ca": {"effective_coordination_number": 5.24, "oxygen_bond_angstrom": 2.33, "share_of_its_oxygens_on_Si": 0.63, "share_of_its_oxygens_on_Hf": 0.32}, "Pr": {"effective_coordination_number": 5.03, "oxygen_bond_angstrom": 2.416, "share_of_its_oxygens_on_Si": 0.35, "share_of_its_oxygens_on_Hf": 0.53}}, "Si_O_Si_bridges": 44, "oxygens_on_one_Si": 8, "O_O_bonds": 0}, "structure_from_the_learned_potentials": {"cell_angstrom": [10.5, 10.5, 29.0], "elements": "O O Si O O O O O O O Si O O O Si Si O O Si Si O O Si Si O O Si O Si Si O Si Si Si Si Si O Si Si O Si O Si O O O O O Si O O O O O O Si O O O O O O O Si O O Si O O O O O O Hf Hf Hf O O O Hf O O O O O Hf O O O Hf Hf Hf O O O Hf O O O O O Hf O O O O O O O Hf O O O O Hf O Hf O O Hf Hf O O O Hf O O O O O Hf O Hf Hf Hf Hf O Hf O O O Hf O Hf O O Ca O Ca Ca O Ca Pr O Pr Pr O O O O O Pr", "tags": "101000101101001011110110100000111000111111111010111100001000001000010111221122212111221111121222212112122121221211111212211122222221111211122221111111111111111111", "positions_angstrom": [[8.311, 8.744, 10.006], [10.096, 2.97, 6.079], [0.856, 9.583, 11.23], [10.276, 7.886, 8.202], [8.275, 9.634, 7.558], [0.673, 5.413, 7.32], [8.276, 5.653, 10.344], [6.567, 9.819, 5.414], [1.171, 6.208, 9.73], [1.348, 0.405, 11.973], [7.968, 6.648, 6.428], [6.733, 0.373, 14.696], [10.433, 0.871, 7.623], [6.603, 4.826, 8.42], [6.597, 0.78, 13.149], [10.237, 1.318, 6.068], [4.642, 6.024, 14.007], [0.225, 1.207, 14.346], [8.628, 2.184, 11.416], [2.319, 5.458, 10.678], [8.426, 7.992, 5.572], [3.568, 1.811, 10.974], [5.314, 4.695, 13.392], [3.906, 7.888, 7.978], [3.641, 6.362, 10.962], [9.047, 0.356, 5.444], [1.273, 0.52, 8.454], [5.052, 3.951, 6.598], [8.095, 9.594, 5.946], [8.754, 8.41, 8.51], [6.507, 5.042, 12.314], [4.573, 7.733, 10.955], [3.115, 2.602, 9.658], [2.573, 0.771, 5.914], [4.541, 2.48, 7.049], [5.128, 10.182, 6.079], [1.516, 8.206, 11.562], [0.784, 1.586, 12.919], [8.408, 9.838, 11.182], [8.209, 7.033, 12.576], [7.225, 6.269, 11.546], [4.324, 8.494, 12.35], [3.804, 2.2, 12.502], [2.779, 4.146, 9.876], [1.598, 5.282, 12.084], [2.347, 10.496, 7.35], [5.895, 3.904, 14.683], [4.578, 6.407, 7.829], [8.049, 4.382, 9.284], [10.134, 2.449, 12.025], [6.12, 7.205, 10.829], [7.919, 3.188, 10.362], [7.896, 7.128, 7.997], [5.435, 1.147, 6.761], [3.135, 2.264, 6.253], [9.962, 4.317, 7.041], [7.177, 9.959, 12.262], [4.354, 2.448, 8.655], [2.32, 7.533, 7.739], [6.473, 6.124, 6.07], [8.878, 5.3, 6.318], [1.109, 0.936, 5.233], [4.186, 8.428, 9.502], [0.96, 6.769, 8.214], [9.624, 3.639, 8.488], [4.681, 8.892, 6.964], [5.628, 5.337, 7.221], [1.787, 1.898, 9.096], [3.78, 10.468, 5.155], [9.793, 9.384, 11.916], [4.306, 3.712, 12.586], [0.886, 9.962, 9.628], [5.828, 5.672, 21.835], [7.083, 2.17, 23.416], [8.678, 3.813, 18.35], [5.974, 2.179, 19.65], [8.552, 5.674, 22.021], [5.829, 2.171, 21.834], [5.791, 0.421, 23.791], [3.388, 7.532, 18.238], [5.79, 7.427, 23.79], [7.285, 6.318, 18.552], [2.433, 4.064, 16.236], [9.992, 5.507, 18.134], [0.536, 3.923, 23.783], [9.668, 7.422, 22.309], [6.656, 7.963, 15.3], [9.905, 7.384, 20.087], [7.17, 3.882, 19.699], [3.402, 0.419, 18.188], [8.628, 0.358, 18.744], [7.086, 9.169, 23.416], [4.649, 0.448, 20.01], [3.304, 2.173, 22.03], [5.832, 9.167, 21.833], [9.666, 3.922, 22.308], [0.537, 0.422, 23.783], [4.693, 5.515, 18.029], [8.553, 9.171, 22.022], [4.665, 3.878, 20.186], [7.164, 0.456, 20.142], [4.416, 7.425, 22.321], [0.456, 7.123, 14.112], [8.233, 7.42, 23.839], [2.978, 3.922, 23.843], [1.942, 3.907, 19.7], [5.79, 3.925, 23.791], [2.141, 5.853, 18.123], [8.231, 3.922, 23.835], [1.828, 9.171, 23.416], [9.952, 3.923, 20.196], [0.536, 7.422, 23.783], [4.909, 7.421, 20.059], [2.224, 9.208, 18.085], [5.852, 5.518, 19.715], [2.105, 2.036, 17.967], [0.829, 2.166, 19.678], [0.579, 5.666, 21.827], [9.317, 7.314, 16.341], [1.83, 5.67, 23.415], [7.085, 5.672, 23.416], [1.999, 7.475, 19.924], [7.348, 1.815, 18.06], [7.529, 9.05, 18.509], [9.667, 0.423, 22.31], [3.301, 9.175, 22.03], [2.977, 0.423, 23.845], [3.302, 5.674, 22.029], [0.576, 2.17, 21.828], [8.233, 0.421, 23.838], [4.417, 0.423, 22.322], [9.938, 0.45, 20.245], [8.895, 7.491, 18.249], [0.917, 9.212, 19.705], [5.926, 9.301, 19.705], [4.418, 3.925, 22.319], [1.962, 0.45, 19.892], [3.186, 3.923, 18.05], [3.655, 0.43, 16.174], [0.578, 9.168, 21.828], [8.549, 2.172, 22.022], [1.83, 2.172, 23.415], [2.976, 7.422, 23.844], [0.815, 5.671, 19.722], [9.856, 2.111, 18.241], [7.745, 4.154, 16.682], [2.704, 7.021, 13.136], [4.974, 1.149, 13.022], [10.339, 6.644, 11.836], [1.924, 1.917, 15.65], [2.341, 2.218, 13.284], [6.315, 2.256, 16.096], [1.027, 6.089, 15.996], [7.548, 1.996, 12.635], [8.785, 8.445, 14.432], [4.738, 9.114, 15.017], [10.008, 9.335, 18.226], [4.705, 2.354, 18.019], [8.668, 0.794, 10.565], [4.785, 9.185, 18.058], [3.304, 7.475, 16.208], [6.213, 5.842, 16.08]]}, "structure_after_r2SCAN": {"cell_angstrom": [10.5, 10.5, 29.0], "elements": "O O Si O O O O O O O Si O O O Si Si O O Si Si O O Si Si O O Si O Si Si O Si Si Si Si Si O Si Si O Si O Si O O O O O Si O O O O O O Si O O O O O O O Si O O Si O O O O O O Hf Hf Hf O O O Hf O O O O O Hf O O O Hf Hf Hf O O O Hf O O O O O Hf O O O O O O O Hf O O O O Hf O Hf O O Hf Hf O O O Hf O O O O O Hf O Hf Hf Hf Hf O Hf O O O Hf O Hf O O Ca O Ca Ca O Ca Pr O Pr Pr O O O O O Pr", "tags": "101000101101001011110110100000111000111111111010111100001000001000010111221122212111221111121222212112122121221211111212211122222221111211122221111111111111111111", "positions_angstrom": [[8.318, 8.737, 10.002], [10.096, 2.97, 6.079], [0.87, 9.575, 11.219], [10.276, 7.886, 8.202], [8.275, 9.634, 7.558], [0.673, 5.413, 7.32], [8.313, 5.674, 10.266], [6.567, 9.819, 5.414], [1.188, 6.192, 9.72], [1.384, 0.375, 11.985], [7.968, 6.648, 6.428], [6.8, 0.408, 14.614], [10.433, 0.871, 7.623], [6.603, 4.826, 8.42], [6.636, 0.816, 13.076], [10.237, 1.318, 6.068], [4.718, 6.045, 13.86], [0.183, 1.273, 14.259], [8.661, 2.195, 11.335], [2.35, 5.456, 10.663], [8.426, 7.992, 5.572], [3.555, 1.776, 10.943], [5.363, 4.708, 13.253], [3.906, 7.888, 7.978], [3.657, 6.385, 10.938], [9.047, 0.356, 5.444], [1.273, 0.52, 8.454], [5.052, 3.951, 6.598], [8.095, 9.594, 5.946], [8.754, 8.41, 8.51], [6.531, 5.025, 12.145], [4.575, 7.76, 10.934], [3.11, 2.598, 9.645], [2.573, 0.771, 5.914], [4.541, 2.48, 7.049], [5.128, 10.182, 6.079], [1.514, 8.19, 11.526], [0.797, 1.608, 12.845], [8.425, 9.868, 11.132], [8.223, 7.042, 12.472], [7.24, 6.29, 11.441], [4.327, 8.538, 12.325], [3.82, 2.204, 12.453], [2.813, 4.148, 9.864], [1.64, 5.257, 12.068], [2.347, 10.496, 7.35], [5.978, 3.947, 14.534], [4.578, 6.407, 7.829], [8.06, 4.382, 9.246], [10.182, 2.456, 11.902], [6.123, 7.25, 10.779], [7.908, 3.195, 10.321], [7.896, 7.128, 7.997], [5.435, 1.147, 6.761], [3.135, 2.264, 6.253], [9.962, 4.317, 7.041], [7.187, 9.986, 12.195], [4.354, 2.448, 8.655], [2.32, 7.533, 7.739], [6.473, 6.124, 6.07], [8.878, 5.3, 6.318], [1.109, 0.936, 5.233], [4.175, 8.457, 9.489], [0.96, 6.769, 8.214], [9.624, 3.639, 8.488], [4.681, 8.892, 6.964], [5.628, 5.337, 7.221], [1.777, 1.91, 9.078], [3.78, 10.468, 5.155], [9.797, 9.43, 11.901], [4.336, 3.711, 12.494], [0.878, 9.969, 9.625], [5.914, 5.783, 21.593], [7.168, 2.281, 23.175], [8.762, 3.88, 18.132], [6.06, 2.309, 19.417], [8.637, 5.785, 21.78], [5.914, 2.281, 21.592], [5.876, 0.532, 23.549], [3.436, 7.645, 17.966], [5.875, 7.538, 23.549], [7.31, 6.476, 18.322], [2.386, 4.129, 16.043], [10.064, 5.61, 17.925], [0.622, 4.033, 23.541], [9.753, 7.533, 22.068], [6.708, 8.022, 15.121], [9.973, 7.492, 19.867], [7.232, 4.029, 19.458], [3.49, 0.509, 17.97], [8.72, 0.469, 18.518], [7.171, 9.28, 23.175], [4.737, 0.557, 19.768], [3.389, 2.284, 21.789], [5.917, 9.278, 21.591], [9.751, 4.033, 22.067], [0.622, 0.532, 23.542], [4.764, 5.615, 17.76], [8.638, 9.282, 21.781], [4.73, 3.992, 19.941], [7.24, 0.572, 19.893], [4.501, 7.536, 22.079], [0.4, 7.146, 13.942], [8.318, 7.531, 23.598], [3.063, 4.033, 23.601], [2.021, 4.026, 19.473], [5.875, 4.035, 23.55], [2.216, 5.958, 17.887], [8.316, 4.033, 23.593], [1.914, 9.282, 23.174], [10.027, 4.017, 19.956], [0.621, 7.533, 23.542], [4.963, 7.537, 19.821], [2.296, 9.326, 17.859], [5.903, 5.641, 19.471], [2.232, 2.144, 17.795], [0.926, 2.268, 19.454], [0.665, 5.777, 21.585], [9.37, 7.404, 16.173], [1.915, 5.781, 23.173], [7.17, 5.783, 23.174], [2.069, 7.583, 19.676], [7.492, 1.998, 17.876], [7.606, 9.177, 18.286], [9.752, 0.534, 22.069], [3.386, 9.286, 21.789], [3.062, 0.534, 23.604], [3.387, 5.785, 21.787], [0.661, 2.281, 21.587], [8.318, 0.532, 23.596], [4.503, 0.534, 22.08], [10.022, 0.563, 20.008], [8.941, 7.609, 18.052], [0.99, 9.321, 19.469], [5.996, 9.41, 19.459], [4.503, 4.035, 22.078], [2.047, 0.545, 19.679], [3.249, 4.032, 17.817], [3.673, 0.526, 15.968], [0.664, 9.278, 21.587], [8.635, 2.282, 21.78], [1.916, 2.282, 23.173], [3.061, 7.533, 23.602], [0.895, 5.78, 19.491], [9.998, 2.206, 17.979], [7.908, 4.3, 16.45], [2.714, 7.022, 13.141], [5.01, 1.161, 12.965], [10.361, 6.582, 11.774], [1.893, 1.964, 15.544], [2.348, 2.245, 13.216], [6.455, 2.343, 15.92], [0.932, 6.08, 15.858], [7.609, 2.013, 12.578], [8.82, 8.466, 14.241], [4.782, 9.214, 14.814], [10.082, 9.445, 17.993], [4.825, 2.48, 17.773], [8.681, 0.806, 10.484], [4.867, 9.279, 17.8], [3.318, 7.596, 15.942], [6.277, 5.918, 15.889]]}, "notes_on_the_results": {"known_limit": "Where our DFT code holds a lanthanide's 4f shell in the core, it uses pslibrary's PAW files with an added f projector. That projector was set by agreement with VASP, so a repeat in VASP isn't wholly independent. "}, "run_times": ["melt and quench of 2 cells with the learned potential PET-MAD, 64 runs (162 atoms): 2,072 to 5,404 s each on 4 vCPUs (AMD EPYC, Intel Xeon).", "r²SCAN relaxation in our DFT code, 126 runs (162 atoms): 146 to 1,388 s each on 16 vCPUs (AMD EPYC, Intel Xeon).", "HSE06 single point in our DFT code, 4 runs (162 atoms): 453 to 1,267 s each on 16 vCPUs (AMD EPYC, Intel Xeon)."]}